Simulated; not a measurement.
{"formula": "KAsF6", "space_group": "R-3m", "property": "surface energy and band edges", "of": {"face": "(1 0 -1 1)", "termination": "half a plane of K, with 2 F at 1.18 Å beneath it as cut"}, "method": {"name": "r²SCAN on a slab, with HSE06 for the band edges that are marked so", "program": "dft", "known_error": "In our tests on ten faces, ionisation energies were on average 0.4 eV off in HSE06 and 0.8 in r²SCAN, and up to 1.1 and 1.7 too low (MgO), and seven faces' affinities 0.3 and 0.4 eV off on average, and up to 0.9 and 1.2; the surface energy is untested."}, "notes": ["The cut leaves half of one plane on each side, and a face that ends in a whole plane can have very different values.", "The cut breaks 25.4 K–F (2.85 to 2.92 Å) bonds per nm², for the two new faces together.", "The slab is bare and stoichiometric. A learned potential (PET-OMat) chose its cut and starting positions, from which r²SCAN relaxed it, with its middle held. A reconstruction may have been missed.", "The remaining notes are on the crystal's structure and ground state.", "A measured crystal that otherwise matches it is reported with a distortion to a lower symmetry, which the calculated one lacks.", "The gap of a halide in r²SCAN is typically 25 to 35% too narrow, by our tests."], "caution": "Some of these results are doubtful; see the notes after them.", "structure": {"cell": {"a": 7.376, "c": 7.153}, "sites": [["K", "3a", 0, 0, 0], ["As", "3b", 0, 0, 0.5], ["F", "18h", 0.1104, 0.8896, 0.6424]], "relaxed_in": "r²SCAN", "starting_structure": "a calculated one from the Materials Project", "slab": {"atoms": 80, "thickness_A": 23.8, "surface_cell": {"a": 6.39, "b": 7.38, "gamma": 90.0}}}, "values": {"surface_energy_J_per_m2": 0.25, "ionisation_energy_eV": 8.09, "electron_affinity_eV": 1.73, "ionisation_energy_hse06_eV": 9.3, "electron_affinity_hse06_eV": 1.34, "gap_at_face_eV": 6.36, "tensile_surface_stress_averaged_over_directions_N_per_m": -0.3, "outer_atoms_move_out_from_slab_middle_A": {"K": -0.48}}, "ground_state": {"method": "r²SCAN", "program": "dft", "energy_above_hull_meV_per_atom": 0, "magnetic_order": "none"}, "notes_on_the_results": {"notes": ["The gap is wider than any in our tests, so the band edges may be off by more than in those."]}, "run_times": {"this_property": ["The learned potential PET-OMat, first guess at the structure, which DFT may not use (8 atoms): 12 s on 4 vCPUs (AMD EPYC).", "The learned potential PET-OMat, screening and relaxations of candidate slabs, 3 runs (at most 128 atoms): from 78 s (1 face) to 7.0 min (12 faces) on 16 vCPUs (Intel Xeon), summing to 10 min.", "r²SCAN relaxation in a fixed cell, 6 runs (cell with vacuum): from 16 s (40 atoms, 12 k-points, 5 steps) to 34 s (80 atoms, 9 k-points, 5 steps) on 16 vCPUs (Intel Xeon), summing to 2.5 min.", "r²SCAN single point, 7 runs: from 3 s (8 atoms, 108 k-points) to 16 s (48 atoms, 4 k-points, cell with vacuum) on 4 vCPUs (AMD EPYC), summing to 61 s.", "r²SCAN single point, 5 runs (cell with vacuum): from 7 s (40 atoms, 9 k-points) to 40 s (48 atoms, 12 k-points) on 16 vCPUs, summing to 2.2 min.", "r²SCAN single point with band energies, 3 runs (cell with vacuum): from 34 s (80 atoms, 12 k-points, bands at 16 k-points) to 99 s (40 atoms, 20 k-points, bands at 29 k-points) on 16 vCPUs, summing to 2.9 min.", "r²SCAN single point with band energies, 2 runs (8 atoms, bands at 1 k-point): 3 s (54 k-points) and 3 s (80 k-points) on 4 vCPUs (AMD EPYC).", "HSE06 single point, 4 runs: from 7 s (8 atoms, 54 k-points) to 42 s (40 atoms, 4 k-points, cell with vacuum) on 16 vCPUs, summing to 88 s.", "Together these used 5.2 vCPU-hours.", "These runs were for 3 cuts of its faces together."]}}